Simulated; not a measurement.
{"formula": "Nd(ClO4)3", "space_group": "P6_3/m", "property": "large polarons", "method": {"name": "r²SCAN, by Fröhlich's model and Feynman's solution of it, from the band masses, the Born charges and the vibrations at Γ", "program": "our DFT code", "known_error": "In our tests on six simple semiconductors and halides, the electrons' coupling lay within 20% of the value that follows from measurements in five (listed by Devreese, arXiv:cond-mat/0004497) and was half of it in CuCl (whose measured phonon we took from memory), and holes, edges of d or f bands and compounds of Pb, Bi or Po weren't tested; none of those tests used our PAW files with 4f in the core."}, "notes": ["With 4f held in the core, the band edges are those of the other electrons, and the real crystal may have a 4f level between them.", "Masses are in electron masses, at the polar phonons' energy from each band edge, and α is the Fröhlich coupling. The model leaves out short-range forces, which can trap a carrier whatever its α.", "The remaining notes are on the crystal's structure and ground state.", "Nd is calculated as trivalent, with its 4f electrons held in the core, so their moment and levels are left out. Its PAW file is pslibrary's, regenerated with an added f projector that was set by agreement with VASP.", "The gap in r²SCAN is usually too narrow, but the 4f levels that are left out, above all Pr's and Tb's, can really lie inside a wide gap, and make the real one narrower still."], "caution": "The crystal's structure or ground state is in some doubt; see the notes after the results.", "values": {"electron_frohlich_coupling": 4.78, "electron_polaron_binding_meV": 236, "electron_polaron_mass_m_e": 4.8, "hole_frohlich_coupling": 14.7, "hole_polaron_binding_meV": null, "hole_polaron_mass_m_e": null, "mean_longitudinal_polar_phonon_meV": 46}, "structure": {"cell": {"a": 9.337, "c": 5.843}, "sites": [["Nd", "2c", "1/3", "2/3", 0.25], ["Cl", "6h", 0.3858, 0.0935, 0.25], ["O", "6h", 0.0253, 0.469, 0.25], ["O", "6h", 0.2122, 0.0165, 0.25], ["O", "12i", 0.1992, 0.7447, 0.5495]], "relaxed_in": "r²SCAN", "starting_structure": "a measured one from the Crystallography Open Database"}, "ground_state": {"method": "r²SCAN", "program": "our DFT code", "energy_above_hull_meV_per_atom": 106, "magnetic_order_without_4f_moments": "none"}, "notes_on_the_results": {"notes": ["ε∞ is 2.54 and ε₀ is 6.30, and 1/ε∞ − 1/ε₀, as a mean over directions, is 0.233. The longitudinal polar modes that screen most lie between 26 and 146 meV. One mean stands for them only roughly.", "Electrons, at Γ: the conductivity mass is 1.2, and α uses ⟨√m⟩² = 1.2, over 2 bands. Summed over the polar modes, α is 4.78, and with a mean phonon of 46 meV the length √(ħ/2mω) is 8.2 Å. The polaron is bound by 236 meV, and its mass is 4.8. With the band's anisotropy, the coupling adds to the polaron's mass, to first order, as α = 5.28 would in a round band. The bands' mixing, which is left out, would make the polaron heavier. By direction and band, the masses run from about 0.71 to 2.4 or more, so one mass stands for them only roughly.", "Holes, at K: the conductivity mass is 12, and α uses ⟨√m⟩² = 12. Summed over the polar modes, α is 14.73, and with a mean phonon of 46 meV the length √(ħ/2mω) is 2.7 Å. The polaron is bound by 1190 meV, and its mass is 12000. With the band's anisotropy, the coupling adds to the polaron's mass, to first order, as α = 19.52 would in a round band. By direction and band, the masses run from about 4.5 to 27 or more, so one mass stands for them only roughly. The polaron's binding and mass count as no value, since so strongly coupled a carrier may well trap itself and hop, which a large polaron's model doesn't describe.", "Each band within 0.12 eV of an edge is calculated out to 0.4 Å⁻¹ from it, and interpolated smoothly between the calculated directions. The conductivity mass is from the carriers' mean squared speed in those bands, by Boltzmann's weights. Their kT is set to two fifths of the phonons' energy, so that a parabolic band's current would be carried at that energy.", "For the coupling and the range of masses, a band is taken as a parabola in each direction, which understates α and the polaron's mass where it flattens further out. Where it doesn't reach the phonons' energy, the parabola is fitted where it comes nearest to that, and is rough. In the coupling, a split-off band counts by its Boltzmann factor at 300 K, or is left out if it's over 0.04 eV away and flat in some direction. A polaron's mass is the conductivity mass times the factor that Feynman's whole solution gives for the ellipsoid that best fits its band.", "The remaining notes are on the crystal's structure and ground state.", "Learned potentials relaxed some other structures of this formula and put them higher, and DFT didn't calculate them, so one may still be lower."]}, "run_times": {"this_property": ["Our DFT code, r²SCAN DFPT Γ-point phonons, permittivity and Born charges with their ground state (32 atoms, 36 k-points): 10 min on 16 vCPUs (AMD EPYC).", "Our DFT code, r²SCAN single point with band energies, 2 runs (32 atoms, 36 k-points): 15 s (bands at 49 k-points) and 19 s (bands at 71 k-points) on 16 vCPUs (AMD EPYC).", "Our DFT code, r²SCAN single point with band energies (32 atoms, 36 k-points, bands at 1 k-point): 17 s on 4 vCPUs (Intel Xeon).", "Together these used 2.9 vCPU-hours."]}}